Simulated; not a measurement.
{"material": "amorphous SiO₂/largely crystalline HfO₂ with an oxide layer of 50% Sc and 50% Ta, at 10.9×10¹⁴ cations/cm²", "family": "thinner and thicker dipole layers between amorphous silica and largely crystalline hafnia", "design": {"dopant": "Ta", "codopant": "Sc", "share": 50, "cations": 12}, "added_cations_1e14_per_cm2": {"Sc": 5.44, "Ta": 5.44}, "method": "Learned potentials made this structure. NEP89 quenched the two films, and PET-MAD relaxed them, and then, with every mass set to 25 u, melted the middle of the stack at 5000 K, held it at 3200 K for 4.5 ps, cooled it to 1400 K in 9 ps and then to 100 K, and relaxed it. r²SCAN at 500 eV (PAW, Γ point, dipole correction) then relaxed it for up to 12 steps, towards 0.12 eV/Å. Atoms tagged 0 stayed where the potentials put them, and those tagged 2 moved as one body. The undoped stacks' and crystalline oxides' values were calculated beforehand in the DFT code, with the same PAW files. A threshold shift is the vacuum step of a blank, which is the same stack with a layer of HfO₂, less this stack's. The blank's layer has as many cations as this one. What HSE06 adds to the blank is taken from a blank with eight. No cell was tested for whether bonds still join the silica to the hafnia.", "check_against_measurements": "At this dose the method failed its check. With La, Al and Y, mean shifts from the blank were 0.37 V off, where predicting no shift gives 0.29, though the three came out in the measured order. From the stack with no layer, which wasn't the check's zero, they were 0.20 V off. The measured values were interpolated or scaled from other doses, and the other elements and quantities are unchecked at this one. Measured with Sc alone, in other stacks: −0.05 V for a whole film of its oxide, with fixed charge taken out (Adachi et al., ECS Transactions 11(4), 157, 2007). Measured with Ta alone, in other stacks: about +0.1 V from a cap of unknown dose (Sato et al., VLSI Symposium 2008).", "limits": "There is no silicon channel, gate metal or fixed charge, and the layer was put at the interface by hand. The potentials have no explicit long-range electrostatics. PET-MAD's energies favour large dipoles more than r²SCAN's do, so it probably exaggerates differences between layers. The slab's free faces can set its gap. The melt's height is fixed by an assumed volume for each oxide, which the added thickness mostly repeats.", "note": "This is one small glass. Its step scatters from glass to glass by 0.6 to 1.2 V, depending on the layer, so only the mean of many is a prediction. A state's shares are as the DFT code divides it among the atoms, and another division would give other shares.", "zero_of_the_shifts": "The blank only adds HfO₂ to HfO₂, which should shift nothing, yet its vacuum step lies 0.41 ± 0.05 V from that of the stack with no layer, for an unknown cause. So the zero of these shifts is unsure by about that much, and those from the blank were mostly more negative than the measured ones. This layer's mean shift is negative from the blank and positive from the stack with no layer, so the calculation doesn't show which way it moves a threshold.", "threshold_shift_of_all_cells_V": {"mean": -0.111, "standard_error": 0.075, "cells": 128, "mean_from_the_stack_with_no_layer": 0.299}, "r2SCAN": {"vacuum_step_hafnia_less_silica_eV": -1.407, "slab_gap_eV": 3.776, "highest_filled_state_shares": {"Si": 0.0, "O": 0.95, "Hf": 0.03, "Sc": 0.0, "Ta": 0.01}, "lowest_empty_state_shares": {"Si": 0.0, "O": 0.36, "Hf": 0.26, "Sc": 0.27, "Ta": 0.11}, "threshold_shift_V": -0.117, "largest_force_left_eV_per_angstrom": 1.243, "dopants": {"Sc": {"effective_coordination_number": 4.15, "oxygen_bond_angstrom": 2.023, "share_of_its_oxygens_on_Si": 0.1, "share_of_its_oxygens_on_Hf": 0.55}, "Ta": {"effective_coordination_number": 4.82, "oxygen_bond_angstrom": 1.931, "share_of_its_oxygens_on_Si": 0.08, "share_of_its_oxygens_on_Hf": 0.5}}, "Si_O_Si_bridges": 46, "oxygens_on_one_Si": 4, "O_O_bonds": 0}, "structure_from_the_learned_potentials": {"cell_angstrom": [10.5, 10.5, 31.0], "elements": "Si O O O O O O O O O Si Si O Si O O O O O Si O O Si Si Si O O Si O O O O O Si Si Si Si O O O Si O Si O O Si O Si O O O O O O O Si Si O O Si O Si Si O O Si O O O O O Si Hf Hf O Hf Hf O O O Hf O Hf O O O O O O O O O O O Hf Hf O O O O O O O O O O O Hf O O O Hf O Hf Hf O Hf O O Hf O Hf Hf O O Hf O O Hf O O Hf Hf O Hf O O O Hf O Hf O O Hf O Sc O O Sc O O Sc Ta O O O O O Ta Ta Sc Ta O O O O O O O Ta O O O O O Ta O Sc O Sc", "tags": "010010000000111110100001100110100011110101010110101010110010011000011110111212122212222222211122112221121221121212111212122211122111212111121221111111111111111111111111111111111111", "positions_angstrom": [[1.001, 0.464, 6.434], [0.705, 9.219, 10.132], [0.733, 9.462, 5.807], [10.414, 1.648, 6.092], [2.636, 8.694, 11.859], [9.079, 9.995, 8.771], [3.467, 5.588, 7.646], [7.79, 6.24, 5.446], [2.524, 7.428, 5.821], [0.857, 7.606, 7.759], [3.625, 1.691, 6.898], [9.263, 5.832, 6.028], [9.556, 2.106, 12.643], [4.081, 9.392, 11.789], [6.352, 1.528, 12.68], [4.518, 1.809, 14.69], [7.181, 6.566, 11.796], [1.061, 4.887, 7.995], [0.724, 10.462, 12.411], [0.24, 6.236, 8.389], [2.949, 3.075, 7.384], [9.174, 3.035, 8.125], [0.988, 7.881, 6.156], [7.807, 5.134, 11.431], [2.346, 3.892, 11.444], [4.939, 6.402, 5.498], [7.831, 2.153, 6.068], [0.289, 1.452, 11.803], [0.103, 6.328, 9.977], [4.55, 7.909, 7.578], [5.186, 1.99, 10.375], [6.599, 3.22, 8.125], [0.977, 0.293, 8.04], [2.572, 4.368, 8.258], [5.313, 0.773, 13.724], [0.042, 10.425, 9.288], [0.148, 6.127, 11.576], [7.385, 8.973, 10.617], [10.41, 6.859, 5.436], [5.273, 8.357, 12.16], [3.802, 6.824, 6.613], [7.74, 2.285, 10.307], [9.294, 2.764, 6.502], [8.004, 4.825, 9.837], [5.089, 1.95, 6.23], [6.382, 7.784, 11.143], [2.687, 4.095, 9.853], [7.906, 3.385, 9.103], [1.506, 2.518, 11.741], [3.947, 0.714, 8.131], [4.119, 0.072, 12.886], [9.305, 6.053, 7.653], [10.37, 1.195, 10.264], [6.349, 5.993, 7.608], [1.393, 5.152, 11.992], [6.468, 2.435, 11.324], [7.565, 9.588, 9.102], [6.233, 4.165, 5.671], [0.29, 7.644, 12.19], [6.339, 5.727, 6.001], [6.504, 0.295, 8.876], [4.995, 0.668, 9.395], [1.056, 9.01, 11.697], [2.498, 0.951, 5.986], [7.126, 8.416, 8.083], [6.422, 2.822, 6.538], [9.533, 4.225, 5.776], [9.318, 5.294, 12.067], [5.596, 7.165, 9.869], [3.68, 3.864, 12.306], [4.384, 9.983, 10.315], [5.906, 7.376, 8.313], [2.001, 8.434, 21.171], [5.418, 2.042, 21.578], [1.35, 8.11, 19.117], [8.816, 7.08, 25.135], [5.195, 8.939, 21.147], [1.812, 8.334, 23.551], [2.127, 10.323, 19.94], [1.816, 0.36, 23.746], [3.565, 9.747, 24.035], [5.315, 8.335, 23.553], [5.15, 5.569, 20.925], [0.068, 5.93, 25.559], [3.565, 3.124, 25.506], [8.815, 5.608, 23.749], [0.065, 8.37, 25.508], [5.314, 3.084, 23.549], [7.061, 3.122, 25.505], [7.065, 8.373, 25.51], [3.566, 0.684, 25.559], [5.304, 5.708, 18.917], [8.793, 0.406, 19.101], [0.127, 4.28, 21.963], [3.566, 4.495, 24.034], [0.065, 9.745, 24.037], [1.655, 2.821, 20.327], [3.608, 7.825, 17.023], [0.066, 3.122, 25.504], [7.064, 0.683, 25.564], [1.816, 3.085, 23.55], [9.189, 8.448, 20.36], [10.123, 1.716, 21.398], [3.566, 5.933, 25.562], [3.818, 7.3, 21.04], [8.814, 8.335, 23.553], [5.317, 0.359, 23.745], [8.889, 0.2, 21.113], [3.475, 9.616, 21.991], [5.314, 5.609, 23.746], [5.476, 0.38, 20.417], [7.065, 9.745, 24.039], [6.093, 2.15, 18.164], [1.817, 7.08, 25.133], [10.114, 0.145, 17.494], [8.959, 5.895, 20.787], [10.251, 6.806, 19.458], [8.814, 0.358, 23.75], [2.909, 4.664, 19.288], [5.316, 1.83, 25.133], [6.378, 7.196, 21.067], [8.815, 1.831, 25.134], [5.315, 7.08, 25.135], [7.064, 5.934, 25.559], [5.197, 3.514, 20.298], [4.668, 3.784, 18.352], [3.483, 4.743, 21.913], [0.066, 0.683, 25.56], [1.816, 1.832, 25.133], [3.998, 0.264, 17.247], [0.336, 9.791, 21.9], [1.713, 1.119, 21.43], [7.064, 4.496, 24.034], [1.17, 6.579, 21.169], [0.066, 4.496, 24.034], [2.997, 2.714, 17.649], [6.951, 4.544, 21.932], [1.511, 10.441, 16.846], [8.223, 7.436, 21.71], [1.818, 5.61, 23.743], [8.738, 3.579, 21.295], [3.561, 8.374, 25.505], [8.814, 3.084, 23.551], [2.787, 9.262, 18.035], [3.529, 1.722, 21.932], [5.383, 7.444, 17.674], [9.518, 6.651, 17.666], [2.492, 3.48, 14.982], [2.916, 1.498, 16.063], [6.779, 3.947, 11.923], [10.419, 2.61, 15.156], [0.77, 4.467, 15.018], [1.322, 3.512, 18.338], [8.701, 0.087, 14.189], [7.548, 1.778, 21.435], [0.471, 6.583, 15.04], [0.089, 2.104, 18.001], [8.027, 7.933, 14.734], [7.707, 9.581, 15.523], [8.876, 1.95, 14.448], [4.222, 3.792, 14.16], [9.377, 6.947, 15.825], [5.685, 5.274, 14.104], [8.752, 5.226, 15.289], [7.22, 9.487, 21.917], [5.292, 4.138, 16.465], [0.466, 4.886, 19.427], [6.766, 6.466, 16.57], [8.585, 1.014, 16.464], [1.771, 4.713, 21.018], [4.747, 8.879, 19.112], [9.442, 9.014, 16.51], [6.121, 10.223, 14.621], [6.655, 9.334, 17.158], [0.958, 4.593, 16.916], [6.756, 4.926, 15.506], [7.441, 3.043, 14.962], [5.619, 0.166, 18.34], [8.463, 3.607, 19.381], [8.076, 2.205, 18.221]]}, "structure_after_r2SCAN": {"cell_angstrom": [10.5, 10.5, 31.0], "elements": "Si O O O O O O O O O Si Si O Si O O O O O Si O O Si Si Si O O Si O O O O O Si Si Si Si O O O Si O Si O O Si O Si O O O O O O O Si Si O O Si O Si Si O O Si O O O O O Si Hf Hf O Hf Hf O O O Hf O Hf O O O O O O O O O O O Hf Hf O O O O O O O O O O O Hf O O O Hf O Hf Hf O Hf O O Hf O Hf Hf O O Hf O O Hf O O Hf Hf O Hf O O O Hf O Hf O O Hf O Sc O O Sc O O Sc Ta O O O O O Ta Ta Sc Ta O O O O O O O Ta O O O O O Ta O Sc O Sc", "tags": "010010000000111110100001100110100011110101010110101010110010011000011110111212122212222222211122112221121221121212111212122211122111212111121221111111111111111111111111111111111111", "positions_angstrom": [[1.001, 0.464, 6.434], [0.738, 9.222, 10.155], [0.733, 9.462, 5.807], [10.414, 1.648, 6.092], [2.709, 8.776, 11.938], [9.079, 9.995, 8.771], [3.467, 5.588, 7.646], [7.79, 6.24, 5.446], [2.524, 7.428, 5.821], [0.857, 7.606, 7.759], [3.625, 1.691, 6.898], [9.263, 5.832, 6.028], [9.922, 2.266, 12.71], [4.161, 9.46, 11.904], [6.542, 1.409, 12.557], [5.183, 1.961, 14.712], [7.196, 6.556, 11.79], [1.061, 4.887, 7.995], [0.763, 10.452, 12.427], [0.24, 6.236, 8.389], [2.949, 3.075, 7.384], [9.174, 3.035, 8.125], [0.988, 7.881, 6.156], [7.817, 5.117, 11.451], [2.47, 3.901, 11.435], [4.939, 6.402, 5.498], [7.831, 2.153, 6.068], [0.485, 1.467, 11.798], [0.102, 6.316, 9.977], [4.55, 7.909, 7.578], [5.228, 2.037, 10.346], [6.599, 3.22, 8.125], [0.977, 0.293, 8.04], [2.572, 4.368, 8.258], [5.659, 0.708, 13.753], [0.056, 10.423, 9.307], [0.193, 6.088, 11.571], [7.404, 8.966, 10.616], [10.41, 6.859, 5.436], [5.321, 8.361, 12.172], [3.802, 6.824, 6.613], [7.814, 2.289, 10.304], [9.294, 2.764, 6.502], [7.966, 4.815, 9.857], [5.089, 1.95, 6.23], [6.401, 7.78, 11.138], [2.762, 4.121, 9.841], [7.906, 3.385, 9.103], [1.804, 2.42, 11.664], [3.947, 0.714, 8.131], [4.32, 0.069, 13.073], [9.305, 6.053, 7.653], [10.446, 1.203, 10.289], [6.349, 5.993, 7.608], [1.424, 5.088, 11.957], [6.533, 2.396, 11.286], [7.565, 9.588, 9.102], [6.233, 4.165, 5.671], [0.402, 7.598, 12.188], [6.339, 5.727, 6.001], [6.504, 0.295, 8.876], [4.998, 0.687, 9.404], [1.12, 9.004, 11.718], [2.498, 0.951, 5.986], [7.126, 8.416, 8.083], [6.422, 2.822, 6.538], [9.533, 4.225, 5.776], [9.333, 5.29, 12.058], [5.604, 7.171, 9.87], [3.815, 4.023, 12.284], [4.405, 10.075, 10.42], [5.906, 7.376, 8.313], [3.095, 9.074, 21.462], [6.53, 2.69, 21.841], [2.394, 8.753, 19.431], [9.952, 7.774, 25.368], [6.298, 9.594, 21.402], [2.948, 9.028, 23.783], [3.26, 10.965, 20.192], [2.951, 1.053, 23.978], [4.7, 10.44, 24.267], [6.45, 9.028, 23.785], [6.27, 6.252, 21.177], [1.204, 6.624, 25.791], [4.7, 3.817, 25.738], [9.951, 6.301, 23.982], [1.201, 9.064, 25.74], [6.449, 3.777, 23.782], [8.197, 3.816, 25.738], [8.2, 9.066, 25.743], [4.702, 1.377, 25.792], [6.421, 6.404, 19.166], [9.851, 1.088, 19.18], [1.257, 4.936, 22.186], [4.701, 5.189, 24.267], [1.201, 10.438, 24.27], [2.797, 3.479, 20.557], [4.453, 8.445, 17.349], [1.201, 3.815, 25.736], [8.2, 1.376, 25.796], [2.951, 3.778, 23.782], [10.274, 9.124, 20.579], [11.231, 2.356, 21.554], [4.701, 6.626, 25.794], [4.931, 7.955, 21.316], [9.95, 9.028, 23.785], [6.453, 1.052, 23.978], [9.988, 0.853, 21.244], [4.588, 10.289, 22.233], [6.45, 6.303, 23.978], [6.574, 1.016, 20.697], [8.2, 10.439, 24.272], [7.082, 2.736, 18.504], [2.952, 7.773, 25.365], [10.976, 0.821, 17.47], [10.069, 6.566, 21.022], [11.331, 7.439, 19.661], [9.95, 1.052, 23.982], [4.037, 5.36, 19.547], [6.451, 2.524, 25.365], [7.504, 7.866, 21.32], [9.95, 2.524, 25.367], [6.45, 7.774, 25.368], [8.199, 6.627, 25.792], [6.313, 4.192, 20.579], [5.796, 4.443, 18.661], [4.603, 5.427, 22.158], [1.201, 1.376, 25.792], [2.952, 2.525, 25.365], [4.929, 0.939, 17.572], [1.447, 10.456, 22.131], [2.838, 1.768, 21.648], [8.199, 5.19, 24.267], [2.257, 7.235, 21.43], [1.202, 5.189, 24.266], [4.171, 3.478, 17.834], [8.097, 5.216, 22.173], [2.432, 10.942, 16.988], [9.347, 8.108, 21.949], [2.953, 6.303, 23.975], [9.881, 4.228, 21.523], [4.697, 9.067, 25.737], [9.95, 3.778, 23.783], [3.694, 9.943, 18.31], [4.646, 2.401, 22.173], [6.247, 8.098, 17.889], [10.62, 7.398, 17.84], [3.629, 3.953, 15.199], [3.876, 2.075, 16.354], [6.749, 3.922, 11.96], [11.259, 3.496, 14.804], [1.961, 5.048, 15.153], [2.452, 4.12, 18.566], [8.957, 0.798, 14.638], [8.671, 2.44, 21.598], [1.436, 7.09, 15.159], [1.464, 2.591, 18.19], [9.123, 8.366, 14.634], [8.226, 9.802, 15.484], [9.605, 2.667, 14.608], [5.01, 3.971, 13.829], [10.394, 7.586, 15.972], [6.155, 5.586, 14.262], [9.464, 5.974, 15.661], [8.363, 10.174, 22.149], [6.823, 4.797, 16.976], [1.608, 5.557, 19.622], [7.31, 7.461, 16.286], [9.784, 2.165, 16.624], [2.9, 5.39, 21.24], [5.795, 9.512, 19.368], [10.125, 9.688, 16.558], [6.54, 10.117, 14.549], [7.492, 9.99, 17.271], [1.938, 5.054, 17.065], [7.504, 5.747, 15.542], [8.234, 3.869, 14.706], [6.6, 0.78, 18.608], [9.668, 4.24, 19.6], [9.037, 2.942, 18.428]]}, "run_times": ["melt and quench of 2 cells with the learned potential PET-MAD, 64 runs (180 atoms): 2,666 to 7,675 s each on 4 vCPUs (AMD EPYC, Intel Xeon).", "r²SCAN relaxation, 128 runs (180 atoms): 144 to 955 s each on 16 vCPUs (AMD EPYC, Intel Xeon).", "HSE06 single point, 4 runs (180 atoms): 532 to 933 s each on 16 vCPUs (AMD EPYC)."]}